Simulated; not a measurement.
{"formula": "RbNiPaSe3", "space_group": "Cmcm", "property": "Bader charges", "method": {"name": "r²SCAN+rVV10, with Bader's analysis of the density", "program": "our DFT code", "known_error": "In our tests on over 100 crystals, our DFT code's and VASP's mean charges of an element differed by 0.01 e in the median, and by about 0.3 e at most, in perchlorates, where our DFT code's match a calculation with all the electrons."}, "notes": ["Sites are numbered by element in the order of the structure's list, and are given only where an element's atoms differ by 0.05 e or more.", "A Bader charge is not an oxidation state: in a salt it's usually smaller, and in an alloy it also counts how the atoms share the space.", "Our own script averages the atoms' charges, and gives any maximum of the density on a bond between two like atoms of a non-metal or metalloid to those atoms.", "The values leave out spin–orbit coupling.", "The remaining notes are on the crystal's structure and ground state.", "Few compounds of Pa have been made, so a missing competing phase is likelier than usual.", "With spin–orbit coupling a gap in r²SCAN+rVV10 is usually too narrow, so it needn't be nearer the real one than the gap without."], "caution": "The crystal's structure or ground state is in some doubt; see the notes after the results.", "structure": {"cell": {"a": 4, "b": 15.139, "c": 10.347}, "sites": [["Rb", "4c", 0, 0.2584, 0.25], ["Ni", "4c", 0, 0.5276, 0.25], ["Pa", "4a", 0, 0, 0], ["Se", "4c", 0, 0.9373, 0.25], ["Se", "8f", 0, 0.3771, 0.5665]], "relaxed_in": "r²SCAN+rVV10", "starting_structure": "a calculated one from the Alexandria database"}, "values": {"mean_charges_e": {"Rb": 0.81, "Ni": 0.14, "Pa": 2.05, "Se": -1.0}, "charges_of_unlike_sites_e": {"Se1": -0.96, "Se2": -1.01}, "mean_basin_volumes_Å3": {"Rb": 26.8, "Ni": 14.4, "Pa": 19.7, "Se": 31.9}}, "ground_state": {"method": "r²SCAN+rVV10", "program": "our DFT code", "energy_above_hull_meV_per_atom": 0, "magnetic_order": "none"}, "notes_on_the_results": {"notes": ["The remaining notes are on the crystal's structure and ground state.", "At its size, the gap in r²SCAN+rVV10 is typically 20 to 40% too narrow, by our tests, and can be under half the real one."]}, "run_times": {"this_property": ["Our DFT code, r²SCAN+rVV10 single point with Bader charges (12 atoms, 120 k-points): 73 s on 4 vCPUs (Intel Xeon)."]}}